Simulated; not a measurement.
{"formula": "Rb2AgVS4", "space_group": "Fddd", "property": "a U for most anions' p and metals' d shells, and the gap", "method": {"name": "ACBN0, starting from the crystal as relaxed in r²SCAN+rVV10", "program": "Octopus 16.4; Quantum ESPRESSO 7.5", "run_in": "PBEsol+U by ACBN0", "as_run": ["Octopus calculated a U, less its J, for each shell below, from its own orbitals and occupations by ACBN0, self-consistently in PBEsol, without spin or spin–orbit coupling and with no atom moved."], "by_quantity": ["band gap: PBEsol with ACBN0's U's"], "in_general": "ACBN0 gives most anions' p shells and most metals' filled or filling d shells a U, from their Hartree–Fock energy, self-consistently in PBEsol without spin–orbit coupling. Its orbitals aren't orthogonalised, which can change gaps by 1 eV. A magnet starts from its ground state's order, and its orbitals' states aren't searched. On 67 crystals, four magnetic, our tests missed measured gaps by 0.5 eV on average, and by up to 2.4. Octopus calculates the U's and the bands, and Quantum ESPRESSO checks the gap with the same U's. Our own scripts read the gaps from them."}, "notes": ["Octopus calculated a U, less its J, for each shell below, from its own orbitals and occupations by ACBN0, self-consistently in PBEsol, without spin or spin–orbit coupling and with no atom moved.", "Hubbard U: Ag 4d 6.87, V 3d 0.74 and S 3p 3.42 eV. No other shell gets one. A state counts towards a U by its share on that shell, so the U is smaller, often by half, where the shell's band mixes with another.", "The band edges were sought on the k-mesh, and at the ground state's own edges and nearest valleys."], "structure": {"origin_choice": 2, "cell": {"a": 5.784, "b": 13.261, "c": 22.892}, "sites": [["Rb", "16g", 0.125, 0.125, 0.4439], ["Ag", "8a", 0.125, 0.125, 0.125], ["V", "8b", 0.125, 0.125, 0.625], ["S", "32h", 0.0796, 0.2773, 0.9309]], "relaxed_in": "r²SCAN+rVV10", "starting_structure": "a measured one from the Crystallography Open Database"}, "values": {"band_gap_by_ACBN0_in_eV": 1.58, "mean_U_of_the_most_electronegative_anion's_p_shell_by_ACBN0_in_eV": 3.4}, "notes_on_the_results": {"notes": ["Band gap: those U's give 1.58 eV (Quantum ESPRESSO, which checks it, gives 1.57 eV). It is indirect, and the least direct one is 1.71 eV. In plain PBEsol, on the same structure, the gap is 1.33 eV."]}, "run_times": {"this_calculation": ["Octopus, PBEsol ACBN0 self-consistent DFT+U ground state with a second run without U (16 atoms, 16 k-points, 34×70×44 real-space grid): 29 min on 16 vCPUs (AMD EPYC)."]}}